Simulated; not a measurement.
{"formula": "Rb5Re2N6", "space_group": "C2/c", "property": "relaxed structure and formation energy", "method": {"name": "r²SCAN", "program": "our DFT code", "known_error": "On compounds other than oxides and halides in our tests, it missed measured formation enthalpies by 0.06 eV per atom and volumes by 1.6% on average. Its competing phases and elements may have used any of our builds. Put on one zero, their energies agreed within 0.13 meV per atom in nine of ten, but about one magnetic run in fifty ended in another state."}, "notes": ["A learned potential took the relaxation's first steps, and DFT finished it. No distortion of lower symmetry was looked for, except any that an order of spins or orbitals brings, so the crystal may be unstable against one.", "The values with spin–orbit coupling rest on a further run, with no atom moved and the spins started along c. All the others leave it out. In our tests on six compounds, our DFT code and VASP differed by 0.01 eV per atom on average in the coupling's effect on the formation energy.", "In our tests the cohesive energies of 22 transition metals missed by 0.4 eV per atom on average, and a compound carries its elements' errors in proportion.", "A label such as Rb1 counts that element's sites, in the structure's order.", "The formation energy is relative to bcc Rb, hcp Re and N₂ molecules.", "Our list of phases has no other structure of this formula, so none was compared.", "Its gap is called direct or indirect in the zone of the magnetic cell, which is twice as large as the crystal's primitive cell and folds its bands.", "r²SCAN can choose the wrong magnetic order, or give one to a crystal that really has none."], "caution": "Some of these results are doubtful; see the notes after them.", "structure": {"cell": {"a": 11.382, "b": 6.968, "c": 15.613, "beta": 99.72}, "sites": [["Rb", "4e", 0, 0.075, 0.25], ["Rb", "8f", 0.0631, 0.2396, 0.9927], ["Rb", "8f", 0.1547, 0.479, 0.7067], ["Re", "8f", 0.2259, 0.3486, 0.4232], ["N", "8f", 0.0811, 0.4114, 0.3711], ["N", "8f", 0.1646, 0.077, 0.638], ["N", "8f", 0.2402, 0.0775, 0.4549]], "relaxed_in": "r²SCAN", "before_relaxation": {"source": "a calculated one from the Alexandria database", "space_group": "C2/c", "cell": {"a": 11.444, "b": 7.318, "c": 15.462, "beta": 100.16}, "sites": [["Rb", "4e", 0, 0.0957, 0.25], ["Rb", "8f", 0.0625, 0.2374, 0.9945], ["Rb", "8f", 0.1517, 0.4476, 0.7113], ["Re", "8f", 0.2256, 0.3549, 0.4251], ["N", "8f", 0.0799, 0.4275, 0.3752], ["N", "8f", 0.1651, 0.0707, 0.6376], ["N", "8f", 0.2332, 0.0904, 0.4488]]}}, "values": {"formation_energy_eV_per_atom": -0.41, "energy_above_hull_meV_per_atom": 37, "cohesive_energy_eV_per_atom": 4.07, "band_gap_eV": 0.98, "gap_is_direct": false, "least_direct_gap_eV": 0.99, "density_g_per_cm3": 4.81, "volume_Å3_per_atom": 23.47, "magnetic_order": "antiferromagnetic", "kind_of_order_is_decided_in_this_method": true, "net_moment_μB_per_formula_unit": 0.0, "formation_energy_with_spin_orbit_eV_per_atom": -0.399, "band_gap_with_spin_orbit_eV": 0.96, "dimensions_of_bonding": 3, "is_polar": false, "nearest_neighbours_Å": {"Re–N": 1.77, "Rb–N": 2.86}, "neighbours": {"Rb1": "4 N (2 at 2.97 and 2 at 3.05 Å) [RbN₄, with angles of 80, 94, 119 and 138°]", "Rb2": "6 N at 3.11 to 3.26 Å [2 more N at 3.84 to 3.85 Å]", "Rb3": "5 N at 2.86 to 3.01 Å", "Re": "4 N (2 at 1.77 and 2 at 1.95 Å) and 1 Re at 2.74 Å [ReN₄ tetrahedron, uneven bonds, angles 91 to 114°]", "N1 and N2": "1 Re at 1.77 Å and 5 Rb at 2.86 to 3.24 Å", "N3": "2 Re at 1.95 Å (89° apart) and 3 Rb (1 at 3.00, 1 at 3.11 and 1 at 3.26 Å)"}, "shortest_distances_of_other_pairs_Å": {"Rb–Re": 3.48, "Rb–Rb": 3.66}, "lowest_mixture_of_other_formulas": [{"formula": "Rb3ReN3", "space_group": "P2_1/c", "share_of_atoms": 0.538, "formation_energy_eV_per_atom": -0.425, "structure_is_from": "Alexandria"}, {"formula": "Rb2ReN3", "space_group": "Cmce", "share_of_atoms": 0.462, "formation_energy_eV_per_atom": -0.472, "structure_is_by_analogy": true}], "energy_above_that_mixture_meV_per_atom": 37}, "notes_on_the_results": {"notes": ["The hull is built from a list of measured and predicted phases of these elements, in the same method. Most of those were relaxed by a learned potential and then loosely by DFT, which in a few left the potential's cell as it was. Unlike the crystal, the competing phases and elements weren't searched for opposed orders of spins that no one atom holds, which could lower some of them.", "Through its 4 N, Re shares an edge with 1 Re. That count leaves out Rb.", "Each spin is spread over several atoms or lies between them. The spin density's absolute value adds up to 1.29 μB per formula unit, and the moments within atomic spheres, without their signs, to 0.46. The state that counts as parallel spins has a net moment of 1.00 μB per formula unit, though part of that state's own spin density is opposed, so that its absolute value adds up to 1.30.", "Where a spin is spread over several atoms, as here, the gap in r²SCAN was typically about half of HSE06's in our tests."]}, "run_times": {"relaxation_and_ground_state": ["The learned potential PET-MAD, first guess at the structure, which DFT may not use (26 atoms): 11 s on 4 vCPUs (AMD EPYC).", "Our DFT code, r²SCAN single point, 15 runs: from 9 s (26 atoms, 16 k-points, spin-polarised) to 45 s (26 atoms, 180 k-points) on 16 vCPUs (Intel Xeon), summing to 5.2 min.", "Our DFT code, r²SCAN single point (26 atoms, 24 k-points, light settings): 7 s on 4 vCPUs (AMD EPYC).", "Our DFT code, r²SCAN relaxation, 3 runs (26 atoms): from 17 s (72 k-points, 2 steps) to 50 s (32 k-points, spin-polarised, 9 steps) on 16 vCPUs (Intel Xeon), summing to 1.7 min.", "Our DFT code, r²SCAN single point, 26 runs (spin-polarised): from 22 s (26 atoms, 9 k-points, light settings) to 5.9 min (52 atoms, 36 k-points) on 4 vCPUs (Intel Xeon), summing to 41 min.", "Our DFT code, r²SCAN single point, 5 runs (52 atoms, 36 k-points, spin-polarised): 76 s to 3.9 min each on 16 vCPUs (Intel Xeon), summing to 12 min.", "Our DFT code, r²SCAN single point with band energies, 3 runs (52 atoms, spin-polarised): from 64 s (12 k-points, bands at 10 k-points) to 4.5 min (36 k-points, bands at 15 k-points) on 16 vCPUs (Intel Xeon), summing to 8.0 min.", "Our DFT code, r²SCAN+SOC single point with band energies (52 atoms, 12 k-points, bands at 10 k-points): 18 min on 16 vCPUs (Intel Xeon).", "Together these used 15 vCPU-hours."]}}